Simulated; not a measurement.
{"formula": "Y3PdSn3", "space_group": "C2/m", "property": "plasma frequency and Fermi velocity", "method": {"name": "r²SCAN", "program": "The DFT code and BoltzTraP2 26.3.1", "known_error": "In our tests on 28 metals, its plasma frequencies missed the measured ones by 13% in the median and were mostly too high, most of all in the magnets Fe and FeSn, at 1.7 and 2.6 times the measured."}, "notes": ["BoltzTraP2 interpolated the bands from 1256 irreducible k-points. The sums over the Fermi surface are at 300 K, without spin–orbit coupling. The plasma frequency is Drude's, unscreened. All electrons are taken to have one mean free path λ, which isn't calculated. Correlations that make electrons heavier are left out."], "values": {"plasma_frequency_eV": 2.5, "rms_fermi_velocity_1e5_m_per_s": 3.7, "resistivity_times_mean_free_path_1e-16_ohm_m2": 30.4, "lowest_plasma_frequency_eV": 2.22, "highest_plasma_frequency_eV": 2.93, "resistivity_times_mean_free_path_along_best_axis_1e-16_ohm_m2": 22.9, "resistivity_times_mean_free_path_along_worst_axis_1e-16_ohm_m2": 36.7}, "structure": {"cell": {"a": 11.188, "b": 4.524, "c": 14.813, "beta": 109.14}, "sites": [["Y", "4i", 0.0314, 0, 0.3824], ["Y", "4i", 0.0957, 0, 0.9212], ["Y", "4i", 0.2377, 0, 0.2303], ["Pd", "4i", 0.2608, 0, 0.6092], ["Sn", "4i", 0.3609, 0, 0.4552], ["Sn", "4i", 0.3687, 0, 0.9237], ["Sn", "4i", 0.4756, 0, 0.7647]], "relaxed_in": "r²SCAN", "starting_structure": "a calculated one from the Alexandria database"}, "ground_state": {"method": "r²SCAN", "program": "dft", "energy_above_hull_meV_per_atom": 11, "magnetic_order": "none"}, "notes_on_the_results": {"notes": ["The plasma frequency is 2.93 eV at 8° from [10−1], 2.27 along b and 2.22 at 8° from [101], with a root mean square of 2.50. On their own k-mesh, these sums have 0.44 states per eV and atom at the Fermi level.", "The resistivity times λ is 22.9 × 10⁻¹⁶ Ω m² at 10° from [10−1], 36.1 along b and 36.7 at 7° from [101], with a harmonic mean of 30.4."]}, "run_times": {"this_property": ["r²SCAN single point with band energies, 7 runs (14 atoms, 144 k-points): from 22 s (bands at 69 k-points) to 1.8 min (bands at 1,256 k-points) on 16 vCPUs, summing to 6.3 min.", "BoltzTraP2, band interpolation and Boltzmann transport, 4 runs (14 atoms, 9 bands): from 2 s (69 irreducible k-points) to 7 s (1,256 irreducible k-points) on 4 vCPUs (AMD EPYC), summing to 14 s.", "Together these used 1.7 vCPU-hours."]}}